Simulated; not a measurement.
{"formula": "Rb2Y2UTe6", "space_group": "C2/m", "property": "Bader charges", "method": {"name": "r²SCAN+rVV10, with Bader's analysis of the density", "program": "our DFT code", "known_error": "In our tests on over 100 crystals, our DFT code's and VASP's mean charges of an element differed by 0.01 e in the median, and by about 0.3 e at most, in perchlorates, where our DFT code's match a calculation with all the electrons."}, "notes": ["A Bader charge is not an oxidation state: in a salt it's usually smaller, and in an alloy it also counts how the atoms share the space.", "Our own script averages the atoms' charges, and gives any maximum of the density on a bond between two like atoms of a non-metal or metalloid to those atoms.", "The values leave out spin–orbit coupling.", "The remaining notes are on the crystal's structure and ground state.", "A partly filled 5f shell has several states in r²SCAN, and a calculation can end in one that is up to 0.1 eV per atom above the lowest, with another gap and another ranking of the magnetic orders.", "The ground state's moments on uranium are the spins alone, without the orbital moments that spin–orbit coupling brings. The real moments on uranium, and their order, may be quite different, or they may vanish.", "With moments on an open 5f shell, the gap in r²SCAN+rVV10 was typically one to two thirds of HSE06's in our tests, both without spin–orbit coupling, which may narrow them.", "With spin–orbit coupling a gap in r²SCAN+rVV10 is usually too narrow, so it needn't be nearer the real one than the gap without.", "r²SCAN+rVV10 can choose the wrong magnetic order, or give one to a crystal that really has none."], "caution": "The crystal's structure or ground state is in some doubt; see the notes after the results.", "values": {"mean_charges_e": {"Rb": 0.8, "Y": 1.87, "U": 1.81, "Te": -1.19}, "mean_basin_volumes_Å3": {"Rb": 30.5, "Y": 16.5, "U": 22.7, "Te": 50.3}}, "structure": {"cell": {"a": 7.632, "b": 13.227, "c": 9.017, "beta": 106.51}, "sites": [["Rb", "4g", 0, 0.1668, 0], ["Y", "4h", 0, 0.3322, 0.5], ["U", "2c", 0, 0, 0.5], ["Te", "4i", 0.266, 0, 0.2992], ["Te", "8j", 0.2354, 0.1645, 0.7025]], "relaxed_in": "r²SCAN+rVV10", "starting_structure": "a calculated one from the Alexandria database"}, "ground_state": {"method": "r²SCAN+rVV10", "program": "our DFT code", "energy_above_hull_meV_per_atom": 34, "magnetic_order": "antiferromagnetic"}, "notes_on_the_results": {"notes": ["The basins leave out 4% of the cell, where the density is under 0.001 electrons per bohr³.", "The remaining notes are on the crystal's structure and ground state.", "The ground state's band edges weren't searched for again with spin–orbit coupling, so its gap with that may be too wide."]}, "run_times": {"this_property": ["Our DFT code, r²SCAN+rVV10 single point with Bader charges (22 atoms, 48 k-points, spin-polarised): 2.6 min on 16 vCPUs (AMD EPYC)."]}}